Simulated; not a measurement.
{"formula": "CeIn3", "space_group": "Pm-3m", "property": "altermagnetism and spin splitting", "method": {"name": "r²SCAN", "program": "dft", "known_error": "Its classing of a given order agreed with a second analysis for all 137 antiferromagnets in our tests, so it is as sure as the calculated order and structure."}, "notes": ["The remaining notes are on the crystal's structure and ground state.", "r²SCAN leaves the 4f electron of trivalent Ce at the Fermi level, which can make an insulator a metal. A partly filled 4f shell has several states in r²SCAN, and a calculation can end in one that is up to 0.1 eV per atom above the lowest.", "r²SCAN can give a metal moments that are too large, or that the real one lacks, and can choose the wrong order."], "caution": "The crystal's structure or ground state is in some doubt; see the notes after the results.", "structure": {"cell": {"a": 4.697}, "sites": [["Ce", "1a", 0, 0, 0], ["In", "3c", 0, 0.5, 0.5]], "relaxed_in": "r²SCAN", "starting_structure": "a measured one from the Crystallography Open Database"}, "values": {"is_altermagnet": false, "largest_spin_moment_within_a_sphere_μB": 0.96}, "measured": ["Measured: ordered moment 0.65 μB (AuCu3 type, for Ce).", "Measured: ordered moment 0.5 μB (for Ce)."], "ground_state": {"method": "r²SCAN", "program": "dft", "energy_above_hull_meV_per_atom": 0, "magnetic_order": "antiferromagnetic"}, "notes_on_the_results": {"notes": ["In the calculated order, spins are opposed in 2/3 of the Ce–Ce pairs at 4.70 Å and in 2/3 at 6.64 Å. The real crystal's pattern can be another.", "It isn't an altermagnet, since a translation takes one spin's atoms to the other's, which makes the two spins' bands the same at every k-point. None of the orders that were searched is one.", "The remaining notes are on the crystal's structure and ground state.", "Learned potentials relaxed some other structures of this formula and put them higher, and DFT didn't calculate them, so one may still be lower.", "In its magnetic order, a distortion strains the crystal by up to 0.3%, which is averaged out in the structure that is given."]}}